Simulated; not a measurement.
{"formula": "CsRbMgBr4", "space_group": "P2_1/m", "property": "effective masses", "method": {"name": "r²SCAN+rVV10 without spin–orbit coupling or phonons, as the bare bands' conductivity masses, averaged over each edge's carriers at 300 K", "program": "The DFT code and BoltzTraP2 26.3.1", "known_error": "In our tests against HSE06 with spin–orbit coupling, r²SCAN's mean masses were 8% off for the electrons of 12 semiconductors and 13% off for the holes of nine, which were mostly too light."}, "notes": ["A carrier's mass is the harmonic mean over directions.", "The distance to the next band is the least at one k-point, among the states within 0.1 eV of the edge.", "Values are capped at 50 mₑ. A heavier mass is only rough, and the interpolation's noise can make it far too light.", "The remaining notes are on the crystal's structure and ground state.", "The gap of a halide in r²SCAN+rVV10 is typically 25 to 35% too narrow, by our tests."], "structure": {"cell": {"a": 7.005, "b": 7.587, "c": 10.34, "beta": 111.6}, "sites": [["Cs", "2e", 0.1643, 0.25, 0.4038], ["Rb", "2e", 0.3105, 0.25, 0.9728], ["Mg", "2e", 0.6804, 0.25, 0.7807], ["Br", "2e", 0.8588, 0.25, 0.0395], ["Br", "2e", 0.9176, 0.25, 0.655], ["Br", "4f", 0.5473, 0.4898, 0.2775]], "relaxed_in": "r²SCAN+rVV10", "starting_structure": "a calculated one from the Alexandria database"}, "values": {"electron_mass_mₑ": 0.36, "electron_masses_by_direction_mₑ": {"at 12° from [101]": 0.37, "across that direction": 0.36}, "electron_density_of_states_mass_mₑ": 0.36, "effective_density_of_conduction_states_at_300_K_per_cm3": 5.4e+18, "conduction_bottom_at": "Γ", "distance_to_the_next_conduction_band_eV": 1.53, "hole_mass_mₑ": 1.6, "hole_masses_by_direction_mₑ": {"along b": 0.55, "normal to the ab plane": 43, "along a": "over 50"}, "hole_density_of_states_mass_mₑ": 6.8, "effective_density_of_valence_states_at_300_K_per_cm3": 4.4e+20, "valence_top_at": "Γ", "distance_to_the_next_valence_band_eV": 0.0}, "ground_state": {"method": "r²SCAN+rVV10", "program": "dft", "energy_above_hull_meV_per_atom": 31, "magnetic_order": "none"}, "notes_on_the_results": {"notes": ["Holes, whose edge lies at Γ: 0.55 mₑ along b, 43.4 normal to the ab plane and 86 along a, with a harmonic mean of 1.63. Their density-of-states mass, with all bands and valleys, is 6.79 mₑ. At the edge's own wavevector, the next band lies 0.07 eV lower. Among the states within 0.1 eV of the edge, that vertical distance falls to zero."]}, "run_times": {"this_property": ["r²SCAN+rVV10 single point with band energies, 5 runs (14 atoms, 24 k-points): from 8 s (bands at 39 k-points) to 46 s (bands at 320 k-points) on 16 vCPUs (Intel Xeon), summing to 2.3 min.", "r²SCAN+rVV10 single point with band energies (14 atoms, 24 k-points, bands at 5 k-points): 16 s on 4 vCPUs (Intel Xeon).", "BoltzTraP2, band interpolation and Boltzmann transport (14 atoms, 8 bands, 498 irreducible k-points): 17 s on 4 vCPUs (AMD EPYC).", "Together these used 38 vCPU-minutes."]}}